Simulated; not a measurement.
{"formula": "Ti4Sb2P", "space_group": "Pbam", "property": "plasma frequency and Fermi velocity", "method": {"name": "r²SCAN", "program": "The DFT code and BoltzTraP2 26.3.1", "known_error": "In our tests on 28 metals, its plasma frequencies missed the measured ones by 13% in the median and were mostly too high, most of all in the magnets Fe and FeSn, at 1.7 and 2.6 times the measured."}, "notes": ["BoltzTraP2 interpolated the bands from 910 irreducible k-points. The sums over the Fermi surface are at 300 K, without spin–orbit coupling. The plasma frequency is Drude's, unscreened. All electrons are taken to have one mean free path λ, which isn't calculated. Correlations that make electrons heavier are left out."], "values": {"plasma_frequency_eV": 1.89, "rms_fermi_velocity_1e5_m_per_s": 1.84, "resistivity_times_mean_free_path_1e-16_ohm_m2": 28.0, "lowest_plasma_frequency_eV": 1.6, "highest_plasma_frequency_eV": 2.16, "resistivity_times_mean_free_path_along_best_axis_1e-16_ohm_m2": 21.2, "resistivity_times_mean_free_path_along_worst_axis_1e-16_ohm_m2": 38.4}, "structure": {"cell": {"a": 7.123, "b": 10.294, "c": 3.638}, "sites": [["Ti", "4g", 0.1958, 0.0751, 0], ["Ti", "4h", 0.1373, 0.7922, 0.5], ["Sb", "4g", 0.0765, 0.3455, 0], ["P", "2b", 0, 0, 0.5]], "relaxed_in": "r²SCAN", "starting_structure": "a calculated one from the Alexandria database"}, "ground_state": {"method": "r²SCAN", "program": "dft", "energy_above_hull_meV_per_atom": 99, "magnetic_order": "none"}, "notes_on_the_results": {"notes": ["The plasma frequency is 2.16 eV along c, 1.85 along b and 1.60 along a, with a root mean square of 1.89. On their own k-mesh, these sums have 0.77 states per eV and atom at the Fermi level.", "The resistivity times λ is 21.2 × 10⁻¹⁶ Ω m² along c, 29.3 along b and 38.4 along a, with a harmonic mean of 28.0."]}, "run_times": {"this_property": ["r²SCAN single point with band energies, 7 runs (14 atoms, 168 k-points): from 13 s (bands at 60 k-points) to 62 s (bands at 910 k-points) on 16 vCPUs (Intel Xeon), summing to 3.8 min.", "BoltzTraP2, band interpolation and Boltzmann transport, 4 runs (14 atoms, 11 bands): from 3 s (60 irreducible k-points) to 6 s (910 irreducible k-points) on 4 vCPUs (AMD EPYC), summing to 17 s.", "Together these used 62 vCPU-minutes."]}}